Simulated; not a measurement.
{"material": "monolayer InSe on Pt(111)", "family": "contacts to monolayer semiconductors", "design": {"channel": "InSe", "contact": "Pt", "face": null}, "system": "monolayer InSe on Pt(111)", "channel": "InSe", "contact": "Pt", "contact_structure": "fcc", "contact_face": "(111)", "method": "One unstrained sheet on a slab of the contact, relaxed in r²SCAN+rVV10 by our DFT code, with 0.1 eV of Gaussian smearing, from a structure that the learned potential PET-MAD had chosen and relaxed. The free sheet's HSE06 band edges, with spin–orbit shifts from r²SCAN in VASP, are placed by the electrostatic potential at the sheet's innermost atoms. The values are the cells' weighted mean.", "check_against_measurements": {"summary": "Against published spectra of 18 monolayers on clean conductors (such as those of Bruix et al.), hole barriers were 0.20 eV off (root mean square, and 0.64 at worst), and the change from one channel to another 0.13 eV off, while three monolayer transistors' electron barriers (Xing et al. and Liu et al.) were 0.16 to 0.63 eV under the calculated ones. The change from one contact to another is much less sure: in those spectra it was 0.23 eV off, no better than predicting no change (0.20), and in devices, mostly of thicker flakes that were calculated as one sheet, it was 0.34 eV off against 0.42, a gain that rests on one laboratory's series, with only 5 of 14 large calculated changes measured at half their size or more. One more measured contact gave no result, as its relaxation didn't settle. A later comparison, with one spectrum each of MoSSe, WSSe, PtTe₂, phosphorene, arsenene and PbI₂ (such as that of Sakano et al.), was worse: their hole barriers were 0.38 eV off (0.73 for phosphorene), and a change of channel 0.41 eV, against 0.73 for predicting none. Beyond those, only the dichalcogenides of Mo and W, PtSe₂, InSe and GaSe were compared. The other properties, the metallic compounds and most of the other contacts weren't.", "properties": {"electron barrier": {"bar": "missed, with an error of 0.23 eV in a change of contact in spectra, against 0.20 for predicting no change, though it met the bar in devices and, over all the spectra, for a change of channel", "least_change_taken_as_resolved": "0.45 eV"}, "hole barrier": {"bar": "missed, with an error of 0.23 eV in a change of contact in spectra, against 0.20 for predicting no change, though it met the bar in devices and, over all the spectra, for a change of channel", "least_change_taken_as_resolved": "0.45 eV"}}, "failed": {"a barrier's change between two contacts, against spectra": "an error in a change of 0.23 eV, against a bar of 0.40 and 0.20 for predicting no change, though it beat that against devices"}}, "limits": "This is an ideal, clean and static contact to an undoped sheet, unlike a metal that is evaporated straight onto one. The free sheet's edges are moved rigidly, which leaves out the contact's screening of the gap and the mixing of their states. Barriers read from transistors can be far lower. Only pure Fe, Co and Ni have spin, and no charge density wave is looked for, though a contact's free top layer can relax into one. The sheet can shift one thin slab's work function by up to about 0.3 eV.", "caution": "Some of these results are doubtful; see the notes after them.", "definitions": "The electron barrier is the sheet's conduction edge less the Fermi level, and the hole barrier the Fermi level less its valence edge. The spacing is between the two facing planes of atoms. The work of separation parts the two without letting either relax.", "free_sheet": {"structure": "GaSe type", "lattice_A": [4.007, 4.007], "ionisation_energy_eV": 6.473, "electron_affinity_eV": 4.061}, "values": {"electron_barrier_eV": 0.645, "hole_barrier_eV": 1.767, "work_function_of_slab_underside_eV": 5.856, "vacuum_level_change_on_adding_sheet_eV": -1.121, "rigid_work_of_separation_J_per_m2": 0.944, "spacing_between_outer_planes_A": 2.431}, "cells": [{"contact_thickness": "4 planes", "contact_strains": [-0.0063, -0.0063], "area_A2": 125.15, "weight": 0.5, "values": {"electron_barrier_eV": 0.668, "hole_barrier_eV": 1.744, "work_function_of_slab_underside_eV": 5.861, "vacuum_level_change_on_adding_sheet_eV": -1.109, "rigid_work_of_separation_J_per_m2": 0.929, "spacing_between_outer_planes_A": 2.45}, "largest_force_eV_per_A": 0.015, "structure_from_learned_potential": {"cell_A": [[12.021, 0.0, 0.0], [-6.011, 10.411, 0.0], [0.0, 0.0, 28.921]], "symbols": ["In", "In", "Se", "Se", "In", "In", "Se", "Se", "In", "In", "Se", "Se", "In", "In", "Se", "Se", "In", "In", "Se", "Se", "In", "In", "Se", "Se", "In", "In", "Se", "Se", "In", "In", "Se", "Se", "In", "In", "Se", "Se", "Pt", "Pt", "Pt", "Pt", "Pt", "Pt", "Pt", "Pt", "Pt", "Pt", "Pt", "Pt", "Pt", "Pt", "Pt", "Pt", "Pt", "Pt", "Pt", "Pt", "Pt", "Pt", "Pt", "Pt", "Pt", "Pt", "Pt", "Pt", "Pt", "Pt", "Pt", "Pt", "Pt", "Pt", "Pt", "Pt", "Pt", "Pt", "Pt", "Pt", "Pt", "Pt", "Pt", "Pt", "Pt", "Pt", "Pt", "Pt", "Pt", "Pt", "Pt", "Pt", "Pt", "Pt", "Pt", "Pt", "Pt", "Pt", "Pt", "Pt", "Pt", "Pt", "Pt", "Pt", "Pt", "Pt", "Pt", "Pt", "Pt", "Pt", "Pt", "Pt", "Pt", "Pt", "Pt", "Pt"], "positions_A": [[7.086, 5.598, 20.492], [7.081, 5.462, 17.67], [7.116, 7.9, 21.806], [6.936, 7.813, 16.447], [5.087, 9.119, 20.637], [5.066, 9.112, 17.844], [5.095, 11.428, 21.921], [5.168, 11.328, 16.382], [3.104, 12.533, 20.567], [3.152, 12.436, 17.758], [3.119, 14.894, 21.755], [3.158, 14.747, 16.448], [11.116, 5.629, 20.426], [11.18, 5.62, 17.602], [11.075, 7.948, 21.699], [11.074, 8.012, 16.451], [9.048, 9.113, 20.454], [8.953, 9.093, 17.626], [9.076, 11.38, 21.83], [9.032, 11.442, 16.391], [7.072, 12.575, 20.584], [7.07, 12.547, 17.781], [7.095, 14.93, 21.78], [7.248, 14.86, 16.441], [15.14, 5.664, 20.528], [15.217, 5.7, 17.71], [15.07, 7.956, 21.851], [15.134, 8.039, 16.399], [13.115, 9.13, 20.498], [13.118, 9.195, 17.678], [13.094, 11.413, 21.84], [13.076, 11.536, 16.392], [11.078, 12.568, 20.574], [11.043, 12.552, 17.77], [11.105, 14.892, 21.836], [11.06, 14.783, 16.336], [-3.47, 9.316, 13.889], [-3.154, 6.59, 13.915], [-0.947, 8.216, 14.004], [1.261, 9.859, 13.906], [-0.636, 5.495, 13.899], [1.576, 7.121, 13.918], [3.786, 8.754, 14.004], [-0.32, 2.75, 13.899], [1.875, 4.395, 14.009], [4.114, 6.042, 13.884], [6.356, 7.694, 14.01], [-0.001, 0.023, 13.977], [2.238, 1.646, 13.999], [4.443, 3.308, 13.964], [6.666, 4.944, 13.903], [4.757, 0.548, 13.9], [6.975, 2.18, 13.997], [9.181, 3.864, 14.01], [9.504, 1.101, 13.904], [1.582, 0.183, 11.619], [-4.113, 7.854, 11.619], [-1.898, 9.498, 11.619], [6.327, 0.731, 11.619], [-1.582, 6.758, 11.619], [0.633, 8.402, 11.619], [2.847, 10.046, 11.619], [-1.265, 4.018, 11.619], [0.949, 5.662, 11.619], [3.164, 7.306, 11.619], [5.378, 8.95, 11.619], [11.072, 1.278, 11.619], [1.265, 2.922, 11.619], [3.48, 4.566, 11.619], [5.694, 6.21, 11.619], [3.796, 1.826, 11.619], [6.011, 3.47, 11.619], [8.225, 5.114, 11.619], [8.542, 2.374, 11.619], [0.633, 1.461, 9.33], [-5.062, 9.132, 9.33], [3.164, 0.365, 9.33], [5.378, 2.009, 9.33], [-2.531, 8.036, 9.33], [-0.316, 9.68, 9.33], [7.909, 0.913, 9.33], [-2.214, 5.297, 9.33], [0.0, 6.941, 9.33], [2.214, 8.584, 9.33], [4.429, 10.228, 9.33], [10.123, 2.557, 9.33], [0.316, 4.201, 9.33], [2.531, 5.845, 9.33], [4.745, 7.488, 9.33], [2.847, 3.105, 9.33], [5.062, 4.749, 9.33], [7.276, 6.393, 9.33], [7.592, 3.653, 9.33], [-0.316, 2.74, 7.0], [0.0, 0.0, 7.0], [2.214, 1.644, 7.0], [4.429, 3.288, 7.0], [-3.48, 9.315, 7.0], [4.745, 0.548, 7.0], [6.96, 2.192, 7.0], [-3.164, 6.575, 7.0], [-0.949, 8.219, 7.0], [1.265, 9.863, 7.0], [9.491, 1.096, 7.0], [9.174, 3.836, 7.0], [-0.633, 5.479, 7.0], [1.582, 7.123, 7.0], [3.796, 8.767, 7.0], [1.898, 4.384, 7.0], [4.113, 6.027, 7.0], [6.327, 7.671, 7.0], [6.643, 4.931, 7.0]]}, "structure_after_dft": {"cell_A": [[12.021, 0.0, 0.0], [-6.011, 10.411, 0.0], [0.0, 0.0, 28.921]], "symbols": ["In", "In", "Se", "Se", "In", "In", "Se", "Se", "In", "In", "Se", "Se", "In", "In", "Se", "Se", "In", "In", "Se", "Se", "In", "In", "Se", "Se", "In", "In", "Se", "Se", "In", "In", "Se", "Se", "In", "In", "Se", "Se", "Pt", "Pt", "Pt", "Pt", "Pt", "Pt", "Pt", "Pt", "Pt", "Pt", "Pt", "Pt", "Pt", "Pt", "Pt", "Pt", "Pt", "Pt", "Pt", "Pt", "Pt", "Pt", "Pt", "Pt", "Pt", "Pt", "Pt", "Pt", "Pt", "Pt", "Pt", "Pt", "Pt", "Pt", "Pt", "Pt", "Pt", "Pt", "Pt", "Pt", "Pt", "Pt", "Pt", "Pt", "Pt", "Pt", "Pt", "Pt", "Pt", "Pt", "Pt", "Pt", "Pt", "Pt", "Pt", "Pt", "Pt", "Pt", "Pt", "Pt", "Pt", "Pt", "Pt", "Pt", "Pt", "Pt", "Pt", "Pt", "Pt", "Pt", "Pt", "Pt", "Pt", "Pt", "Pt", "Pt"], "positions_A": [[7.104, 5.605, 20.522], [7.076, 5.526, 17.719], [7.11, 7.924, 21.792], [6.966, 7.857, 16.422], [5.088, 9.109, 20.582], [5.056, 9.144, 17.795], [5.095, 11.418, 21.863], [5.139, 11.376, 16.316], [3.091, 12.542, 20.557], [3.13, 12.454, 17.761], [3.135, 14.891, 21.759], [3.12, 14.768, 16.43], [11.118, 5.627, 20.41], [11.166, 5.616, 17.59], [11.076, 7.93, 21.711], [11.086, 8.02, 16.434], [9.067, 9.102, 20.457], [8.982, 9.132, 17.643], [9.085, 11.386, 21.799], [9.062, 11.469, 16.366], [7.079, 12.573, 20.556], [7.068, 12.548, 17.764], [7.088, 14.916, 21.767], [7.256, 14.875, 16.426], [15.144, 5.646, 20.544], [15.234, 5.686, 17.745], [15.093, 7.951, 21.831], [15.123, 8.009, 16.368], [13.11, 9.107, 20.513], [13.138, 9.187, 17.708], [13.096, 11.402, 21.828], [13.083, 11.501, 16.351], [11.093, 12.567, 20.556], [11.083, 12.598, 17.761], [11.118, 14.881, 21.834], [11.1, 14.84, 16.297], [-3.476, 9.313, 13.883], [-3.161, 6.581, 13.894], [-0.949, 8.208, 13.976], [1.26, 9.867, 13.914], [-0.64, 5.485, 13.89], [1.577, 7.122, 13.909], [3.774, 8.749, 13.965], [-0.326, 2.744, 13.897], [1.864, 4.388, 13.977], [4.112, 6.03, 13.888], [6.352, 7.68, 13.975], [-0.003, 0.014, 13.942], [2.236, 1.632, 13.967], [4.43, 3.3, 13.934], [6.642, 4.93, 13.913], [4.744, 0.543, 13.902], [6.964, 2.175, 13.948], [9.172, 3.865, 13.98], [9.497, 1.092, 13.906], [1.582, 0.183, 11.613], [-4.113, 7.854, 11.613], [-1.898, 9.498, 11.613], [6.327, 0.731, 11.613], [-1.582, 6.758, 11.613], [0.633, 8.402, 11.613], [2.847, 10.046, 11.613], [-1.265, 4.018, 11.613], [0.949, 5.662, 11.613], [3.164, 7.306, 11.613], [5.378, 8.95, 11.613], [11.072, 1.278, 11.613], [1.265, 2.922, 11.613], [3.48, 4.566, 11.613], [5.694, 6.21, 11.613], [3.796, 1.826, 11.613], [6.011, 3.47, 11.613], [8.225, 5.114, 11.613], [8.542, 2.374, 11.613], [0.633, 1.461, 9.338], [-5.062, 9.132, 9.338], [3.164, 0.365, 9.338], [5.378, 2.009, 9.338], [-2.531, 8.036, 9.338], [-0.316, 9.68, 9.338], [7.909, 0.913, 9.338], [-2.214, 5.297, 9.338], [0.0, 6.941, 9.338], [2.214, 8.584, 9.338], [4.429, 10.228, 9.338], [10.123, 2.557, 9.338], [0.316, 4.201, 9.338], [2.531, 5.845, 9.338], [4.745, 7.488, 9.338], [2.847, 3.105, 9.338], [5.062, 4.749, 9.338], [7.276, 6.393, 9.338], [7.592, 3.653, 9.338], [-0.316, 2.74, 7.033], [0.0, 0.0, 7.033], [2.214, 1.644, 7.033], [4.429, 3.288, 7.033], [-3.48, 9.315, 7.033], [4.745, 0.548, 7.033], [6.96, 2.192, 7.033], [-3.164, 6.575, 7.033], [-0.949, 8.219, 7.033], [1.265, 9.863, 7.033], [9.491, 1.096, 7.033], [9.174, 3.836, 7.033], [-0.633, 5.479, 7.033], [1.582, 7.123, 7.033], [3.796, 8.767, 7.033], [1.898, 4.384, 7.033], [4.113, 6.027, 7.033], [6.327, 7.671, 7.033], [6.643, 4.931, 7.033]]}}, {"contact_thickness": "5 planes", "contact_strains": [-0.0063, -0.0063], "area_A2": 125.15, "weight": 0.5, "values": {"electron_barrier_eV": 0.623, "hole_barrier_eV": 1.789, "work_function_of_slab_underside_eV": 5.85, "vacuum_level_change_on_adding_sheet_eV": -1.132, "rigid_work_of_separation_J_per_m2": 0.959, "spacing_between_outer_planes_A": 2.412}, "largest_force_eV_per_A": 0.028, "structure_from_learned_potential": {"cell_A": [[12.021, 0.0, 0.0], [-6.011, 10.411, 0.0], [0.0, 0.0, 31.236]], "symbols": ["In", "In", "Se", "Se", "In", "In", "Se", "Se", "In", "In", "Se", "Se", "In", "In", "Se", "Se", "In", "In", "Se", "Se", "In", "In", "Se", "Se", "In", "In", "Se", "Se", "In", "In", "Se", "Se", "In", "In", "Se", "Se", "Pt", "Pt", "Pt", "Pt", "Pt", "Pt", "Pt", "Pt", "Pt", "Pt", "Pt", "Pt", "Pt", "Pt", "Pt", "Pt", "Pt", "Pt", "Pt", "Pt", "Pt", "Pt", "Pt", "Pt", "Pt", "Pt", "Pt", "Pt", "Pt", "Pt", "Pt", "Pt", "Pt", "Pt", "Pt", "Pt", "Pt", "Pt", "Pt", "Pt", "Pt", "Pt", "Pt", "Pt", "Pt", "Pt", "Pt", "Pt", "Pt", "Pt", "Pt", "Pt", "Pt", "Pt", "Pt", "Pt", "Pt", "Pt", "Pt", "Pt", "Pt", "Pt", "Pt", "Pt", "Pt", "Pt", "Pt", "Pt", "Pt", "Pt", "Pt", "Pt", "Pt", "Pt", "Pt", "Pt", "Pt", "Pt", "Pt", "Pt", "Pt", "Pt", "Pt", "Pt", "Pt", "Pt", "Pt", "Pt", "Pt", "Pt", "Pt", "Pt", "Pt", "Pt", "Pt"], "positions_A": [[7.082, 5.601, 22.807], [7.076, 5.464, 19.986], [7.115, 7.903, 24.12], [6.936, 7.815, 18.762], [5.085, 9.121, 22.95], [5.064, 9.116, 20.156], [5.092, 11.431, 24.236], [5.164, 11.331, 18.688], [3.102, 12.533, 22.878], [3.151, 12.438, 20.069], [3.116, 14.894, 24.066], [3.154, 14.751, 18.764], [11.114, 5.628, 22.74], [11.178, 5.62, 19.919], [11.076, 7.95, 24.008], [11.073, 8.012, 18.767], [9.047, 9.115, 22.767], [8.952, 9.095, 19.941], [9.075, 11.382, 24.142], [9.03, 11.443, 18.705], [7.069, 12.574, 22.896], [7.065, 12.548, 20.092], [7.094, 14.93, 24.092], [7.245, 14.862, 18.756], [15.139, 5.664, 22.84], [15.217, 5.702, 20.022], [15.068, 7.956, 24.163], [15.132, 8.04, 18.712], [13.116, 9.131, 22.809], [13.118, 9.198, 19.99], [13.093, 11.412, 24.153], [13.074, 11.538, 18.704], [11.078, 12.57, 22.886], [11.041, 12.556, 20.082], [11.103, 14.893, 24.152], [11.059, 14.786, 18.645], [-3.47, 9.314, 16.205], [-3.154, 6.589, 16.231], [-0.948, 8.214, 16.322], [1.259, 9.858, 16.223], [-0.637, 5.494, 16.215], [1.575, 7.12, 16.234], [3.784, 8.752, 16.319], [-0.321, 2.749, 16.215], [1.873, 4.394, 16.326], [4.113, 6.041, 16.2], [6.356, 7.692, 16.326], [-0.001, 0.022, 16.289], [2.238, 1.645, 16.314], [4.442, 3.306, 16.277], [6.666, 4.943, 16.218], [4.756, 0.545, 16.217], [6.974, 2.178, 16.309], [9.18, 3.864, 16.328], [9.504, 1.099, 16.221], [1.582, 0.183, 13.929], [-4.113, 7.854, 13.929], [-1.898, 9.498, 13.929], [6.327, 0.731, 13.929], [-1.582, 6.758, 13.929], [0.633, 8.402, 13.929], [2.847, 10.046, 13.929], [-1.265, 4.018, 13.929], [0.949, 5.662, 13.929], [3.164, 7.306, 13.929], [5.378, 8.95, 13.929], [11.072, 1.278, 13.929], [1.265, 2.922, 13.929], [3.48, 4.566, 13.929], [5.694, 6.21, 13.929], [3.796, 1.826, 13.929], [6.011, 3.47, 13.929], [8.225, 5.114, 13.929], [8.542, 2.374, 13.929], [0.633, 1.461, 11.632], [-5.062, 9.132, 11.632], [3.164, 0.365, 11.632], [5.378, 2.009, 11.632], [-2.531, 8.036, 11.632], [-0.316, 9.68, 11.632], [7.909, 0.913, 11.632], [-2.214, 5.297, 11.632], [0.0, 6.941, 11.632], [2.214, 8.584, 11.632], [4.429, 10.228, 11.632], [10.123, 2.557, 11.632], [0.316, 4.201, 11.632], [2.531, 5.845, 11.632], [4.745, 7.488, 11.632], [2.847, 3.105, 11.632], [5.062, 4.749, 11.632], [7.276, 6.393, 11.632], [7.592, 3.653, 11.632], [-0.316, 2.74, 9.335], [0.0, 0.0, 9.335], [2.214, 1.644, 9.335], [4.429, 3.288, 9.335], [-3.48, 9.315, 9.335], [4.745, 0.548, 9.335], [6.96, 2.192, 9.335], [-3.164, 6.575, 9.335], [-0.949, 8.219, 9.335], [1.265, 9.863, 9.335], [9.491, 1.096, 9.335], [9.174, 3.836, 9.335], [-0.633, 5.479, 9.335], [1.582, 7.123, 9.335], [3.796, 8.767, 9.335], [1.898, 4.384, 9.335], [4.113, 6.027, 9.335], [6.327, 7.671, 9.335], [6.643, 4.931, 9.335], [-1.265, 4.018, 7.0], [11.072, 1.278, 7.0], [1.265, 2.922, 7.0], [3.48, 4.566, 7.0], [1.582, 0.183, 7.0], [3.796, 1.826, 7.0], [6.011, 3.47, 7.0], [-4.113, 7.854, 7.0], [-1.898, 9.498, 7.0], [6.327, 0.731, 7.0], [8.542, 2.374, 7.0], [8.225, 5.114, 7.0], [-1.582, 6.758, 7.0], [0.633, 8.402, 7.0], [2.847, 10.046, 7.0], [0.949, 5.662, 7.0], [3.164, 7.306, 7.0], [5.378, 8.95, 7.0], [5.694, 6.21, 7.0]]}, "structure_after_dft": {"cell_A": [[12.021, 0.0, 0.0], [-6.011, 10.411, 0.0], [0.0, 0.0, 31.236]], "symbols": ["In", "In", "Se", "Se", "In", "In", "Se", "Se", "In", "In", "Se", "Se", "In", "In", "Se", "Se", "In", "In", "Se", "Se", "In", "In", "Se", "Se", "In", "In", "Se", "Se", "In", "In", "Se", "Se", "In", "In", "Se", "Se", "Pt", "Pt", "Pt", "Pt", "Pt", "Pt", "Pt", "Pt", "Pt", "Pt", "Pt", "Pt", "Pt", "Pt", "Pt", "Pt", "Pt", "Pt", "Pt", "Pt", "Pt", "Pt", "Pt", "Pt", "Pt", "Pt", "Pt", "Pt", "Pt", "Pt", "Pt", "Pt", "Pt", "Pt", "Pt", "Pt", "Pt", "Pt", "Pt", "Pt", "Pt", "Pt", "Pt", "Pt", "Pt", "Pt", "Pt", "Pt", "Pt", "Pt", "Pt", "Pt", "Pt", "Pt", "Pt", "Pt", "Pt", "Pt", "Pt", "Pt", "Pt", "Pt", "Pt", "Pt", "Pt", "Pt", "Pt", "Pt", "Pt", "Pt", "Pt", "Pt", "Pt", "Pt", "Pt", "Pt", "Pt", "Pt", "Pt", "Pt", "Pt", "Pt", "Pt", "Pt", "Pt", "Pt", "Pt", "Pt", "Pt", "Pt", "Pt", "Pt", "Pt", "Pt", "Pt"], "positions_A": [[7.108, 5.604, 22.804], [7.068, 5.517, 20.0], [7.108, 7.928, 24.063], [6.941, 7.852, 18.716], [5.081, 9.114, 22.862], [5.028, 9.16, 20.072], [5.095, 11.418, 24.151], [5.132, 11.379, 18.568], [3.089, 12.539, 22.846], [3.13, 12.436, 20.048], [3.151, 14.898, 24.027], [3.115, 14.754, 18.721], [11.12, 5.626, 22.647], [11.178, 5.61, 19.821], [11.064, 7.922, 23.96], [11.086, 8.032, 18.722], [9.055, 9.103, 22.712], [8.965, 9.139, 19.896], [9.081, 11.38, 24.065], [9.08, 11.476, 18.638], [7.071, 12.571, 22.829], [7.067, 12.522, 20.036], [7.082, 14.922, 24.024], [7.288, 14.861, 18.721], [15.152, 5.652, 22.827], [15.264, 5.688, 20.027], [15.09, 7.954, 24.118], [15.106, 8.002, 18.642], [13.11, 9.109, 22.796], [13.144, 9.199, 19.991], [13.092, 11.4, 24.116], [13.081, 11.506, 18.628], [11.095, 12.567, 22.837], [11.093, 12.62, 20.04], [11.122, 14.881, 24.118], [11.109, 14.846, 18.547], [-3.474, 9.311, 16.2], [-3.159, 6.584, 16.209], [-0.947, 8.207, 16.284], [1.26, 9.865, 16.231], [-0.643, 5.487, 16.211], [1.577, 7.119, 16.228], [3.777, 8.749, 16.276], [-0.331, 2.748, 16.213], [1.859, 4.388, 16.29], [4.112, 6.032, 16.202], [6.355, 7.682, 16.288], [0.001, 0.014, 16.254], [2.233, 1.634, 16.279], [4.424, 3.295, 16.245], [6.643, 4.931, 16.234], [4.744, 0.539, 16.22], [6.962, 2.177, 16.259], [9.169, 3.867, 16.291], [9.496, 1.092, 16.224], [1.582, 0.183, 13.918], [-4.113, 7.854, 13.918], [-1.898, 9.498, 13.918], [6.327, 0.731, 13.918], [-1.582, 6.758, 13.918], [0.633, 8.402, 13.918], [2.847, 10.046, 13.918], [-1.265, 4.018, 13.918], [0.949, 5.662, 13.918], [3.164, 7.306, 13.918], [5.378, 8.95, 13.918], [11.072, 1.278, 13.918], [1.265, 2.922, 13.918], [3.48, 4.566, 13.918], [5.694, 6.21, 13.918], [3.796, 1.826, 13.918], [6.011, 3.47, 13.918], [8.225, 5.114, 13.918], [8.542, 2.374, 13.918], [0.633, 1.461, 11.646], [-5.062, 9.132, 11.646], [3.164, 0.365, 11.646], [5.378, 2.009, 11.646], [-2.531, 8.036, 11.646], [-0.316, 9.68, 11.646], [7.909, 0.913, 11.646], [-2.214, 5.297, 11.646], [0.0, 6.941, 11.646], [2.214, 8.584, 11.646], [4.429, 10.228, 11.646], [10.123, 2.557, 11.646], [0.316, 4.201, 11.646], [2.531, 5.845, 11.646], [4.745, 7.488, 11.646], [2.847, 3.105, 11.646], [5.062, 4.749, 11.646], [7.276, 6.393, 11.646], [7.592, 3.653, 11.646], [-0.316, 2.74, 9.374], [0.0, 0.0, 9.374], [2.214, 1.644, 9.374], [4.429, 3.288, 9.374], [-3.48, 9.315, 9.374], [4.745, 0.548, 9.374], [6.96, 2.192, 9.374], [-3.164, 6.575, 9.374], [-0.949, 8.219, 9.374], [1.265, 9.863, 9.374], [9.491, 1.096, 9.374], [9.174, 3.836, 9.374], [-0.633, 5.479, 9.374], [1.582, 7.123, 9.374], [3.796, 8.767, 9.374], [1.898, 4.384, 9.374], [4.113, 6.027, 9.374], [6.327, 7.671, 9.374], [6.643, 4.931, 9.374], [-1.265, 4.018, 7.064], [11.072, 1.278, 7.064], [1.265, 2.922, 7.064], [3.48, 4.566, 7.064], [1.582, 0.183, 7.064], [3.796, 1.826, 7.064], [6.011, 3.47, 7.064], [-4.113, 7.854, 7.064], [-1.898, 9.498, 7.064], [6.327, 0.731, 7.064], [8.542, 2.374, 7.064], [8.225, 5.114, 7.064], [-1.582, 6.758, 7.064], [0.633, 8.402, 7.064], [2.847, 10.046, 7.064], [0.949, 5.662, 7.064], [3.164, 7.306, 7.064], [5.378, 8.95, 7.064], [5.694, 6.21, 7.064]]}}], "notes_on_the_results": {"notes": ["some of the sheet's atoms lie about a bond's length from the contact's, so mixed states may lie in its gap"]}, "run_times": ["starting structure from the learned potential PET-MAD, 2 runs (112 to 131 atoms): 37 to 49 s each on 16 vCPUs (AMD EPYC, Intel Xeon).", "r²SCAN+rVV10 relaxation in our DFT code, 2 runs (112 to 131 atoms): 662 to 880 s each on 60 vCPUs (AMD EPYC, Intel Xeon).", "r²SCAN+rVV10 single point in our DFT code, 2 runs (112 to 131 atoms): 205 to 271 s each on 60 vCPUs (AMD EPYC).", "r²SCAN+rVV10 single points on the whole and its two parts in our DFT code, 2 runs (112 to 131 atoms): 209 to 406 s each on 60 vCPUs (AMD EPYC, Intel Xeon)."]}